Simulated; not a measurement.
{"formula": "Ba2CaCuMo2F14", "space_group": "C2/c", "property": "band gap", "method": {"name": "HSE06, without phonons or spin–orbit coupling", "program": "dft", "known_error": "In our tests on 44 magnetic insulators of 3d metals, HSE06 missed the measured gap, mostly an edge of absorption, by 0.7 eV on average, and was usually too wide."}, "notes": ["An atomic sphere holds only a third to three quarters of a 4d or 5d ion's spin.", "Coordinates of k are in the reciprocal axes of the conventional cell.", "The remaining notes are on the crystal's structure and ground state.", "The gap in r²SCAN+U may be too narrow, but a U on Mo or W can also open a gap in a crystal that is really a metal.", "r²SCAN+U can choose the wrong magnetic order, or give one to a crystal that really has none."], "caution": "The crystal's structure or ground state is in some doubt; see the notes after the results.", "structure": {"cell": {"a": 14.027, "b": 5.423, "c": 15.175, "beta": 90.23}, "sites": [["Ba", "8f", 0.1857, 0.4198, 0.1231], ["Ca", "4e", 0, 0.9238, 0.25], ["Cu", "4a", 0, 0, 0], ["Mo", "8f", 0.1211, 0.4724, 0.3759], ["F", "8f", 0.0142, 0.4135, 0.6584], ["F", "8f", 0.0424, 0.0782, 0.1147], ["F", "8f", 0.0834, 0.2855, 0.4902], ["F", "8f", 0.1205, 0.1969, 0.2818], ["F", "8f", 0.1415, 0.2298, 0.9589], ["F", "8f", 0.1633, 0.2992, 0.7749], ["F", "8f", 0.2403, 0.1068, 0.5974]], "relaxed_in": "r²SCAN+U (U = 2.7 eV on Mo)", "starting_structure": "a calculated one from the Materials Project"}, "values": {"band_gap_eV": 2.4, "gap_type": "direct", "valence_top_at": "zone-boundary point k = (1, 0, 0)", "conduction_bottom_at": "zone-boundary point k = (1, 0, 0)", "least_direct_gap_eV": 2.4, "sizes_of_the_largest_moments_within_atomic_spheres_μB": {"Mo": 1.69, "Cu": 0.8}}, "ground_state": {"method": "r²SCAN+U", "program": "dft", "energy_above_hull_meV_per_atom": 10, "band_gap_eV": 1.34, "magnetic_order": "ferrimagnetic", "kind_of_order_is_decided_in_this_method": false}, "notes_on_the_results": {"notes": ["Both edges belong to the majority spin.", "The remaining notes are on the crystal's structure and ground state.", "The magnetic order is undecided, since the lowest states are too close to rank with confidence."]}, "run_times": {"this_property": ["HSE06 single point with band energies (40 atoms, 12 k-points, bands at 3 k-points, spin-polarised): 1.8 min on 32 vCPUs (Intel Xeon)."]}}